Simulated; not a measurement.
{"formula": "Bi4(BO3)4(O2)", "space_group": "P-1", "property": "effective masses", "method": {"name": "r²SCAN without spin–orbit coupling or phonons, as the bare bands' conductivity masses, averaged over each edge's carriers at 300 K", "program": "The DFT code and BoltzTraP2 26.3.1"}, "notes": ["A carrier's mass is the harmonic mean over directions.", "The distance to the next band is the least at one k-point, among the states within 0.1 eV of the edge.", "A density-of-states mass is that of one band with both spins which would hold as many carriers.", "The moments are held in their order, which a real crystal may have lost at 300 K. Another order, even of nearly the same energy, can halve or double a heavy mass.", "Values are capped at 50 mₑ. A heavier mass is only rough, and the interpolation's noise can make it far too light.", "Coordinates of k are in the reciprocal axes of the conventional cell.", "The remaining notes are on the crystal's structure and ground state.", "Where the moments lie on non-metals, the gap in r²SCAN can be far narrower than a hybrid functional's.", "r²SCAN can choose the wrong magnetic order, or give one to a crystal that really has none."], "caution": "Some of these results are doubtful; see the notes after them.", "structure": {"cell": {"a": 5.241, "b": 8.152, "c": 8.542, "alpha": 116.65, "beta": 95.38, "gamma": 92.67}, "sites": [["Bi", "2i", 0.1376, 0.198, 0.4415], ["Bi", "2i", 0.2867, 0.532, 0.1728], ["B", "2i", 0.1698, 0.2504, 0.8444], ["B", "2i", 0.3603, 0.6226, 0.6487], ["O", "2i", -0.0106, 0.3196, 0.9592], ["O", "2i", 0.0799, 0.9729, 0.9503], ["O", "2i", 0.1032, 0.134, 0.6696], ["O", "2i", 0.24, 0.7232, 0.5755], ["O", "2i", 0.2417, 0.4748, 0.6639], ["O", "2i", 0.3802, 0.3333, 0.2927], ["O", "2i", 0.4189, 0.3221, 0.9264]], "relaxed_in": "r²SCAN", "starting_structure": "a calculated one from the Alexandria database"}, "values": {"electron_mass_mₑ": 9.4, "electron_masses_by_direction_mₑ": {"along c": 3.6, "at 4° from the normal to the bc plane": 29, "at 2° from the normal to the ac plane": "over 50"}, "electron_density_of_states_mass_mₑ": 6.9, "effective_density_of_conduction_states_at_300_K_per_cm3": 4.5e+20, "conduction_bottom_at": "zone-boundary point k = (0, 0.5, −0.5)", "distance_to_the_next_conduction_band_of_its_spin_eV": 0.14, "distance_to_the_conduction_bottom_of_the_other_spin_eV": 2.13, "hole_mass_mₑ": 3.5, "hole_masses_by_direction_mₑ": {"at 14° from [11−1]": 1.8, "at 25° from the normal to the bc plane": 4.7, "at 10° from [011]": 11}, "hole_density_of_states_mass_mₑ": 6.9, "effective_density_of_valence_states_at_300_K_per_cm3": 4.6e+20, "valence_top_at": "near k = (0.17, 0.39, 0.06)", "distance_to_the_next_valence_band_of_its_spin_eV": 0.01, "distance_to_the_valence_top_of_the_other_spin_eV": 0.01}, "ground_state": {"method": "r²SCAN", "program": "dft", "energy_above_hull_meV_per_atom": 90, "magnetic_order": "ferromagnetic", "kind_of_order_is_decided_in_this_method": false}, "notes_on_the_results": {"notes": ["Electrons, whose edge lies at the zone-boundary point k = (0, 0.5, −0.5): 3.57 mₑ along c, 28.7 at 4° from the normal to the bc plane and 290 at 2° from the normal to the ac plane, with a harmonic mean of 9.41. Their density-of-states mass, that of one band with both spins which would hold as many carriers as all their valleys do, is 6.87 mₑ. At the edge's own wavevector, the next band of its spin lies 0.26 eV higher. Among the states within 0.1 eV of the edge, that vertical distance falls to about 0.14 eV. The other spin's edge lies about 2.13 eV higher.", "The gap of these bands, 1.61 eV, is well under HSE06's, 2.86, so their edges may be other states than the real ones, or have other shapes.", "The remaining notes are on the crystal's structure and ground state.", "The magnetic order is undecided, since the lowest states are too close to rank with confidence.", "The gap depends on the order: in r²SCAN and on the same k-points, another state, with opposed spins and no net moment, has a gap that is 0.07 eV wider."], "on_the_method": {"known_error": "We have no test on magnets or on bands as narrow as its electrons' and holes', whose masses depend strongly on the functional, and whose real carriers often hop as small polarons."}}, "run_times": {"this_property": ["r²SCAN single point with band energies, 6 runs (22 atoms, 160 k-points, spin-polarised): from 29 s (bands at 101 k-points) to 2.0 min (bands at 320 k-points) on 16 vCPUs, summing to 7.6 min.", "BoltzTraP2, band interpolation and Boltzmann transport (22 atoms, 8 bands, 634 irreducible k-points): 10 s on 4 vCPUs (Intel Xeon).", "Together these used 2.0 vCPU-hours."]}}